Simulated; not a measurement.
{"formula": "Bi4Ti3O12", "space_group": "I4/mmm", "property": "band gap", "method": {"name": "HSE06, without phonons or spin–orbit coupling, but for the values that name the coupling", "program": "dft", "known_error": "In our tests on 25 oxides of early transition metals to which it gave 2 to 4 eV, HSE06 missed the measured gap, mostly an edge of absorption, by 0.4 eV on average, and was usually too wide."}, "notes": ["The change that spin–orbit coupling makes to the gap is from HSE06 made self-consistent with it.", "Coordinates of k are in the reciprocal axes of the conventional cell."], "values": {"band_gap_eV": 2.84, "gap_type": "indirect", "valence_top_at": "zone-boundary point k = (0.5, 0.5, 0)", "conduction_bottom_at": "Γ", "least_direct_gap_eV": 3.66, "least_direct_gap_at": "Γ", "band_gap_with_spin_orbit_eV": 2.37, "least_direct_gap_with_spin_orbit_eV": 3.17}, "measured": ["Measured on Bi4Ti3O12 (phase not stated): band gap 2.9 eV.", "Measured on Bi4Ti3O12 (orthorhombic layered perovskite (Aurivillius), Aea2): band gap 3.33 eV (powder, UV-vis diffuse reflectance spectroscopy).", "Measured on Bi4Ti3O12 (phase not stated): band gap 3.1 eV."], "structure": {"cell": {"a": 3.811, "c": 32.764}, "sites": [["Bi", "4e", 0, 0, 0.2886], ["Bi", "4e", 0, 0, 0.4332], ["Ti", "2a", 0, 0, 0], ["Ti", "4e", 0, 0, 0.128], ["O", "4c", 0, 0.5, 0], ["O", "4d", 0, 0.5, 0.25], ["O", "4e", 0, 0, 0.0598], ["O", "4e", 0, 0, 0.1822], ["O", "8g", 0, 0.5, 0.1156]], "relaxed_in": "r²SCAN", "starting_structure": "a calculated one from the Materials Project"}, "ground_state": {"method": "r²SCAN", "program": "dft", "energy_above_hull_meV_per_atom": 58, "band_gap_eV": 1.98, "band_gap_with_spin_orbit_eV": 1.54, "magnetic_order": "none"}, "notes_on_the_results": {"notes": ["The remaining notes are on the crystal's structure and ground state.", "The crystal lies 58 meV per atom above another structure of this formula, one from the Materials Project in space group Pc."]}, "run_times": {"this_property": ["HSE06 single point with band energies, 2 runs (19 atoms): 35 s (25 k-points, bands at 2 k-points) and 89 s (49 k-points, bands at 5 k-points) on 16 vCPUs.", "HSE06+SOC single point with band energies (19 atoms, 25 k-points, bands at 2 k-points): 3.0 min on 32 vCPUs (Intel Xeon).", "Together these used 2.2 vCPU-hours."]}}